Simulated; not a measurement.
{"material": "GaN with La on 33.3% of the cation sites, as a (0001) film at -3% biaxial strain", "series": ["GaN with 16 X on cation sites, in a cell of 48 formula units, as a film at -3% strain: the element X changes", "GaN with n La on cation sites, in a cell of 48 formula units, as a film at -3% strain: the number n changes", "GaN with 16 La on cation sites, in a cell of 48 formula units, as a film: the strain changes"], "method": "Plane-wave PAW DFT in our DFT code, with static nuclei, in a neutral periodic cell of 48 formula units, Ga32La16N48. Structures were searched with the learned potential PET-MAD, which also proposed the steps, and relaxed on r²SCAN+rVV10's forces at the k-point (¼, ¼, ¼). Values in r²SCAN, PBEsol and LDA are each relaxed again in that functional, on its own lattice, and HSE06's are single points on the r²SCAN+rVV10 structures. Energies, gaps and charges are taken on four k-points that include Γ, after a search for lower electronic states, which also tries spin in the main method, and in the others if the gap is narrow. A gap is between the last filled and the first empty level there, a defect's included. The smooth cutoff is centred at 570 eV, or 510 eV in HSE06. The film is a bulk cell with no surfaces, whose plane is held at this strain from the same composition's stress-free wurtzite phase (positive is tensile). Its height is free. The cations are in one fixed quasi-random arrangement. Coordinations are Hoppe's effective ones, with their weighted bond lengths. The dopants' and vacancies' sites aren't searched again in the reversed state, so it can differ in energy.", "known_errors": ["The checks against measurements give mean differences, for r²SCAN+rVV10 unless another method is named. Our marks were set beforehand. A value's is in brackets, and changes between compositions or stresses have to be within 50% of their size, with 80% going the right way.", "The polarisation, against the remanent one of AlScN, AlBN, AlYN, AlGdN, GaScN and ZnMgO films: 7% off on 15 values (mark 10%); the changes are 37% off; 6 of 6 go the right way. This met our marks.", "The steepest slope of a uniform reversal's energy against its polarisation, in stress-free cells, against alloy films' coercive fields: 4.0 times as large on 9 values (mark 50%). This missed our marks. In clamped AlScN it's 6 times. Films switch by nuclei and moving walls.", "That slope's relative changes, against those of coercive fields: the changes are 39% off; 12 of 14 go the right way. This met our marks.", "Barriers have no measured values. Other dopants weren't checked, nor the effects of vacancies.", "VASP's r²SCAN+rVV10 differs by 1% on 6 barriers (of 228 meV per formula unit on average).", "In undoped crystals, on 24 barriers (of 409 meV per formula unit on average), the differences from the RPA are 3% for r²SCAN+rVV10, 4% for r²SCAN, 8% for PBEsol, 4% for LDA and 2% for HSE06.", "The free path is searched twice, the second time harder, and the lower sound one is kept. ", "Our DFT code warns that the Berry phases' mesh is coarse, but 2×2×4 k-points changed 7 polarisations by 0.2% at most.", "Another quasi-random arrangement of the dopants changed 12 uniform barriers by 4% on average, and 19 meV per formula unit at most."], "starting_state": {"r²SCAN+rVV10": {"a_A": 3.328, "c_A": 5.738, "c_over_a": 1.724, "mean_u": 0.3707, "least_and_most_buckling_of_a_column_A": [0.33, 1.01], "volume_per_cation_site_A3": 27.52, "by_element": {"Ga": {"coordination": 3.8, "bond_A": 1.957, "bader_charge_e": 1.59}, "La": {"coordination": 4.1, "bond_A": 2.381, "bader_charge_e": 1.83}, "N": {"coordination": 3.1, "bond_A": 1.995, "bader_charge_e": -1.67}}, "mean_stress_in_the_plane_GPa": -5.0}, "gap_eV": {"r²SCAN+rVV10": 1.61, "HSE06": 2.38}}, "uniform_reversal": {"by the layered hexagonal structure": {"motion": "Each buckled layer flattens, and buckles the other way.", "no_band_to_a_reversed_state": "In r²SCAN+rVV10 the reversed state had 1 of its 24 columns turn back. It ended with a mean buckling of 0.69 Å the reversed way, 0 columns flat, and its atoms 0.37 Å rms sideways from their sites."}}, "run_times": ["relaxations in our DFT code, with steps from PET-MAD, with no result as it ran out of memory: 413 s on 8 vCPUs (Intel Xeon).", "one route's r²SCAN+rVV10 relaxations and elastic bands in our DFT code, with starts and steps from PET-MAD (96 atoms): 1,074 s on 16 vCPUs (Intel Xeon).", "r²SCAN+rVV10 single points in our DFT code, with a search for lower electronic states and Bader charges (96 atoms): 279 s on 8 vCPUs (AMD EPYC).", "the phases, bands and saddle relaxed again in r²SCAN, in our DFT code, with steps from PET-MAD (96 atoms): 227 s on 8 vCPUs (AMD EPYC).", "r²SCAN single points in our DFT code, with a search for lower electronic states (96 atoms): 71 s on 8 vCPUs (Intel Xeon).", "the phases, bands and saddle relaxed again in PBEsol, in our DFT code, with steps from PET-MAD (96 atoms): 185 s on 8 vCPUs (AMD EPYC).", "PBEsol single points in our DFT code, with a search for lower electronic states (96 atoms): 56 s on 8 vCPUs (Intel Xeon).", "the phases, bands and saddle relaxed again in LDA, in our DFT code, with steps from PET-MAD (96 atoms): 178 s on 8 vCPUs (AMD EPYC).", "LDA single points in our DFT code, with a search for lower electronic states (96 atoms): 59 s on 8 vCPUs (Intel Xeon).", "HSE06 single points in our DFT code, with a search for lower electronic states (96 atoms): 457 s on 16 vCPUs (Intel Xeon)."]}